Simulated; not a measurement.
{"formula": "SrGeO3", "space_group": "Pm-3m", "property": "point defect", "of": {"defect": "O vacancy"}, "method": {"name": "r²SCAN supercell at one k-point, searched from several starting structures in PBEsol, corrected for its size, and set against HSE06's band edges", "program": "VASP 6.6.1, with our DFT code for the band edges and the permittivity, and pydefect 0.10.1 for the correction", "known_error": "Seven anion vacancies' levels were 0.6 eV from measured ones on average; formation energies were 0.5 eV off for Schottky and Frenkel pairs, nearly all in halides, and a like calculation of neutral oxygen vacancies was 0.8 eV off."}, "notes": ["Charges from +2 to 0 were calculated, in a supercell of 80 atoms whose images lie 10.8 Å apart. There, at one mean-value k-point, away from Γ, VASP relaxed six defect structures with PBEsol, and then, with r²SCAN, the best at each charge that the defect held. A relaxation stops, often at its first step in the second functional, once it is predicted to gain under 4 meV more in the first or 8 meV in the second, and that gain is counted. One that runs out of steps may have up to 50 meV left. The size correction (after Kumagai and Oba) uses a static permittivity of 20.", "The remaining notes are on the crystal's structure and ground state.", "The measured crystal that matches it was made under high pressure, and may be only metastable at normal pressure.", "A real form can lie above another if it is made at high pressure or temperature. DFT can also misrank two forms, as r²SCAN puts rutile above anatase, and hcp Co above bcc."], "caution": "Some of these results are doubtful; see the notes after them.", "structure": {"cell": {"a": 3.803}, "sites": [["Sr", "1a", 0, 0, 0], ["Ge", "1b", 0.5, 0.5, 0.5], ["O", "3c", 0, 0.5, 0.5]], "relaxed_in": "r²SCAN", "starting_structure": "a measured one from the Crystallography Open Database"}, "values": {"host_band_gap_eV": 2.01, "stable_charges": [2, 1, 0], "further_charges_may_be_stable": true, "transition_levels": [{"charges": "+2/+1", "above_valence_band_eV": 1.98, "below_conduction_band_eV": 0.02, "kind": "shallow donor"}, {"charges": "+1/0", "above_valence_band_eV": 2.0, "below_conduction_band_eV": 0.01, "kind": "shallow donor"}], "formation_energy_with_fermi_level_at_valence_band_top_eV": {"+2": -3.36, "+1": -1.38, "0": 0.63}, "formation_energy_with_fermi_level_in_mid_gap_eV": -1.35, "growth_for_these_energies": {"favours_the_defect": "most", "chemical_potentials_from_elements_at_0_K_eV": {"O": -2.8}, "in_equilibrium_with": ["the phases into which the crystal would decompose, in its place", "elemental Ge", "solid Sr₂GeO₄ from the Materials Project"]}, "opposite_growth": {"chemical_potentials_from_elements_at_0_K_eV": {"O": -1.1}, "in_equilibrium_with": ["the phases into which the crystal would decompose, in its place", "O₂ gas at 1000 K and 1 bar"], "adds_to_formation_energy_eV": 1.7}}, "ground_state": {"method": "r²SCAN", "program": "our DFT code", "energy_above_hull_meV_per_atom": 84, "magnetic_order": "none"}, "notes_on_the_results": {"notes": ["The perfect crystal gains by a distortion that a defect or a carrier set off in another calculation, so it is probably unstable at 0 K, and these numbers are for the undistorted form.", "Aligned by the mean electrostatic potential, HSE06's valence-band top lies 0.85 eV below r²SCAN's, and its conduction-band bottom 0.27 eV above r²SCAN's, whose gap is 0.88 eV with the supercell's settings. Unless it is said below, a deep level stays put while those edges move, so its depth changes by that edge's shift.", "The level (+2/+1) is shallow: no deeper state of its electron was found by a search that began in PBEsol, and a hydrogen-like model with a calculated band mass of 0.19 free-electron masses binds it by roughly 0.024 eV. The level (+1/0) is shallow: no deeper state of its electron was found by a search that began in PBEsol, and a hydrogen-like model with a calculated band mass of 0.19 free-electron masses binds it by under 0.01 eV.", "At a charge of +2, its 2 nearest Ge (at first 1.90 Å away) move about 0.2 Å outwards.", "These energies put the crystal 44 meV per atom above its competing phases of other formulas, so it is taken as level with them, which narrows the chemical potentials' range or fixes them.", "No run was made at a negative charge, since the search stops where PBEsol shows no level of the defect's own for more electrons, so such a state isn't ruled out.", "O₂ is taken as no richer than at 1000 K and 1 bar, and all else is at 0 K. With the Fermi level less than 1.68 eV above the valence-band top its energy is below zero, so it would form until it had pushed the Fermi level back.", "The remaining notes are on the crystal's structure and ground state.", "The crystal lies 84 meV per atom above another structure of this formula, a measured one (COD 1530475) in space group P-1.", "At its size, the gap in r²SCAN is typically 20 to 40% too narrow, by our tests, and can be under half the real one."]}, "run_times": {"this_property": ["Our DFT code, r²SCAN single point (5 atoms, 256 k-points): 3 s on 4 vCPUs (AMD EPYC 9R45).", "Our DFT code, HSE06 single point (5 atoms, 256 k-points): 8 s on 16 vCPUs (Intel Xeon).", "Our DFT code, r²SCAN single point with band energies (5 atoms, 500 k-points, bands at 4 k-points): 4 s on 4 vCPUs (Intel Xeon 6975P-C).", "Our DFT code, r²SCAN DFPT Γ-point phonons, permittivity and Born charges with their ground state (5 atoms, 256 k-points, further k-points of its own for the field's response): 26 s on 4 vCPUs (Intel Xeon 6975P-C).", "pydefect, finite-size charge corrections, 5 runs: 2 s each on 4 vCPUs (AMD EPYC), summing to 10 s.", "Its runs, timed or not, include those on the perfect crystal, and any on an element, but not those behind its hull of competing phases."]}}